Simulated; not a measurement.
{"fragment": "AlCl3", "formula": "AlCl3", "covered_by": "Sc*, 12 in the cell, or 10.3 a nm²", "face": "Al₃Sc(111)", "about": "Part of a network of reactions for the thermal atomic layer deposition of Al3Sc on itself. The slab was cut from the crystal at rev-vdW-DF2's lattice (a = 4.094 Å), and is 7.3 Å thick, with its lowest 50% of atoms held and Al and Sc outermost. In rev-vdW-DF2 it had the lowest surface energy of 9 endings of 5 low-index faces that aren't polar, each in its smallest cell, at chemical potentials midway between those of the film's equilibria with its two neighbouring solids. In rev-vdW-DF2's tests of this slab with Cl, CO and an adatom, a finer k-mesh than the energies' moved an energy of adsorption by up to 0.03 eV (2.3%), a wider cell (where the site was the same) by 0.04 eV (2.8%), and more held layers by 0.11 eV (7.6%), where the percentages are of those energies' mean size.", "method": "Plane-wave PAW DFT in our DFT code. rev-vdW-DF2 made the structures and vibrations, from starts that learned potentials proposed, and r²SCAN+rVV10, optB88-vdW and RPBE are single points on those structures. optB88-vdW is close kin to rev-vdW-DF2, so their agreement shows little. RPBE has no dispersion, so it binds large fragments too weakly, to the slab and to each other. A star marks what is adsorbed. Energies are electronic, with no zero-point energy unless they say so. PET-MAD ran with D3 dispersion. The slab is Al48Sc16, with its lowest 32 atoms held, in a cell of 1.16 nm² by 30 Å, with a dipole correction. Its k-mesh is 2×2 shifted for structures and 3×3 shifted for energies, which are extrapolated from a Gaussian smearing of 0.2 eV. Each energy had a search for lower electronic states. rev-vdW-DF2's also tested for a magnet, and the other methods have spin only where it found one. But r²SCAN+rVV10, which favours magnets, was tried with spin on this layer in any case. In a bond or a structure the slab's atoms are marked (s) and the layer's (l), and z is from the slab's highest atom under the layer alone. Atoms count as bonded within 1.22 times the sum of their covalent radii plus 0.1 Å, and hollows of different stacking aren't told apart. Wavenumbers are with the slab held still, so by the reduced mass the stretch of a bond to one of its atoms is too low, by up to about half where that atom is much the lighter. The layer is held still too, so the stretch of a heavy atom's bond to one of its light atoms can be several times too low. The layer serves as the surface. Its atoms stay near their places in the lowest arrangement found in which all touch the slab, and none of the slab's moves by over about 1.8 Å. Each energy is taken against that layer alone. Whatever the equation names is added to the whole layer. Whether such a layer would form, or last at a process's temperature, isn't tested here.", "the_layer_alone_in_rev-vdW-DF2": {"copies_by_their_bonds": {"Sc to 3 Al": 8, "Sc to 1 Sc": 4}, "contacts_of_bonding_length_between_copies": {"Sc–Sc": 36}}, "known_errors": ["Against 9 binding energies of H, O and small molecules on Ru, Rh and Ir, derived from measurements, the mean absolute error was 0.33 eV (29% of the mean size) in rev-vdW-DF2, 0.49 (43%) in r²SCAN+rVV10, 0.33 (29%) in optB88-vdW and 0.29 (25%) in RPBE. In rev-vdW-DF2, all of them were too strong. RPBE's error is mostly that of NH₃ and two alkanes, which it binds too weakly or not at all. In rev-vdW-DF2, 7 differences between them of over 0.2 eV (0.61 on average) were 25% off, and 100% had the right sign. So rev-vdW-DF2 missed our pass mark (0.2 eV and 25%, with differences under 50% off and 85% right in sign). Trends between faces are barely tested. No measured case had a halogen, a precursor or a large ligand, or was on Mo or a compound.", "In all 26 whole reactions that were checked against tabulated enthalpies (of metal halides, carbonyls and RuO₄), all four methods put the way from the gaseous precursor to the film too far uphill, by a mean 1.6 to 1.9 eV a molecule (47% to 57% of the mean size). Their spread doesn't show this error, and how it's shared among the steps is unknown.", "That check is of clean faces. Among spectators only two values were checked, water's binding among O on Ru and CO's barrier to burning among O on Rh (with 0.44 of a layer, against the measured 0.5), and the mean absolute error was 0.18 eV (20% of the mean size) in rev-vdW-DF2, 0.33 (37%) in r²SCAN+rVV10, 0.18 (21%) in optB88-vdW and 0.27 (30%) in RPBE. These are too few for a pass.", "A lower arrangement may exist. A fragment that is no step's reactant has seldom had such a start.", "Of 161 random states and tops on covered faces, a search twice as long from another seed found one lower by over 0.1 eV for 29 (18%), by 1.12 eV at most, and only a higher one for 25. It found one for 1 of the 2 that had none.", "In 14 random cases with no spin in the narrower cells, VASP's r²SCAN+rVV10 gave the saddles' heights over their two ends within 0.008 eV of this program's on average (1.0% of their mean size), and 0.04 eV at worst."], "search": "The learned potential PET-MAD relaxed 112 starts, and then 64 changes to the lowest. The starts brought the free molecule down onto the layer, so a lower form may lie behind a barrier. Another learned potential relaxed the lowest again, with more starts. DFT relaxed 5 of the proposed structures.", "reaction": "AlCl3(g) → AlCl3*", "its_energy_eV": {"covered": {"rev-vdW-DF2": -4.16, "r²SCAN+rVV10": -4.34, "optB88-vdW": -4.24, "RPBE": -3.57, "range": "0.77 eV, 19% of their mean size (0.18 eV without RPBE)", "signs": "agree"}, "clean": {"rev-vdW-DF2": -1.8, "r²SCAN+rVV10": -1.85, "optB88-vdW": -1.84, "RPBE": -0.9}}, "rise_from_the_clean_face_eV": {"rev-vdW-DF2": -2.36, "r²SCAN+rVV10": -2.49, "optB88-vdW": -2.4, "RPBE": -2.66, "range": "0.30 eV, 12% of their mean size (0.13 eV without RPBE)", "signs": "agree"}, "in_rev-vdW-DF2": {"bonded": "Al to 4 Sc; Cl to 1 Sc (×3)", "bonded_on_the_clean_face": "Al to 2 Al and 1 Sc; Cl to 1 Al and 1 Sc; Cl to 1 Sc", "bonds_to_the_slab_Å": {"Al1–Sc(l)": [2.65, 3.06, 3.06, 3.06], "Cl2–Sc(l)": [2.48], "Cl3–Sc(l)": [2.48], "Cl4–Sc(l)": [2.48]}, "own_bonds_Å": {"Al1–Cl2": 2.39, "Al1–Cl3": 2.39, "Al1–Cl4": 2.39}, "bader_charge_e": -2.06, "bader_charges_e": {"Al1": 0.34, "Cl2": -0.8, "Cl3": -0.8, "Cl4": -0.8}, "work_function_eV": {"the_layer_alone": 3.72, "with_it": 4.31}, "wavenumbers_cm-1": "61 65 66 114 114 165 176 177 196 286 286 325", "structure_Å": "Al1 0.00 0.00 4.63; Cl2 1.79 -1.03 5.83; Cl3 -1.79 -1.03 5.83; Cl4 0.00 2.07 5.83; Sc(l) 0.00 0.00 1.98; Sc(l) 2.46 -1.42 3.47; Sc(l) -2.45 -1.42 3.46; Sc(l) 0.00 2.83 3.46"}, "doubts": ["Some of these results are doubtful; see the notes after them."], "notes_on_the_results": {"doubts": ["AlCl3* has a moment in r²SCAN+rVV10 that differs from rev-vdW-DF2's by over 2 μB, so that energy may include the slab's own magnetism.", "AlCl3* had the program's warning on its electronic state: lower energy magnetic state.", "In rev-vdW-DF2 4 of 5 starts of AlCl3* didn't stay as they were. The lowest of those became AlCl* + 2 Cl*, 1.18 eV below the given state, which may be short-lived.", "On PET-MAD 111 of 112 starts of AlCl3* broke up, so it may split as it lands. Its state is only the lowest that stayed whole.", "The layer alone has a moment in r²SCAN+rVV10 that differs from rev-vdW-DF2's by over 2 μB, so that energy may include the slab's own magnetism."]}, "run_times": ["a search for a fragment's layers with the learned potential PET-MAD (84 atoms): 1,214 s on 16 vCPUs (AMD EPYC).", "anneals by molecular dynamics, and relaxations with a learned potential, and not DFT (76 atoms): 94 s on one shared H100.", "relaxations with a learned potential, and not DFT, 2 runs (76 to 80 atoms): 1 to 11 s each on one shared H100.", "rev-vdW-DF2 relaxation of a slab in our DFT code, 10 runs (76 to 80 atoms): 102 to 975 s each on 16 vCPUs (AMD EPYC, Intel Xeon).", "rev-vdW-DF2 single point on a slab in our DFT code, with a search for lower electronic states, 4 runs (76 to 80 atoms): 28 to 417 s each on 16 vCPUs (AMD EPYC, Intel Xeon).", "a search for a fragment's poses with the learned potential PET-MAD (80 atoms): 877 s on 16 vCPUs (AMD EPYC).", "r²SCAN+rVV10 single point on a slab in our DFT code, with a search for lower electronic states, 4 runs (76 to 80 atoms): 126 to 3,402 s each on 16 vCPUs (AMD EPYC, Intel Xeon).", "optB88-vdW single point on a slab in our DFT code, with a search for lower electronic states, 2 runs (76 to 80 atoms): 44 to 121 s each on 16 vCPUs (AMD EPYC, Intel Xeon).", "RPBE single point on a slab in our DFT code, with a search for lower electronic states, 2 runs (76 to 80 atoms): 31 to 36 s each on 16 vCPUs (AMD EPYC).", "rev-vdW-DF2 force constants of an adsorbate by finite differences in our DFT code (80 atoms): 333 s on 16 vCPUs (Intel Xeon)."]}